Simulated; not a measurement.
{"material": "amorphous SiO₂/largely crystalline HfO₂ with an oxide layer of 75% Ta and 25% Ba", "family": "dipole layers between amorphous silica and largely crystalline hafnia", "design": {"dopant": "Ta", "codopant": "Ba", "share": 25}, "added_cations_1e14_per_cm2": {"Ba": 1.81, "Ta": 5.44}, "method": "Learned potentials made this structure. NEP89 quenched the two films, and PET-MAD relaxed them, and then, with every mass set to 25 u, melted the middle of the stack at 5000 K, held it at 3200 K for 4.5 ps, cooled it to 1400 K in 9 ps and then to 100 K, and relaxed it. r²SCAN at 500 eV (PAW, Γ point, dipole correction) then relaxed it for up to 12 steps, towards 0.12 eV/Å. Atoms tagged 0 stayed where the potentials put them, and those tagged 2 moved as one body. The undoped stacks' and crystalline oxides' values were calculated beforehand in the DFT code, with the same PAW files. A threshold shift is the vacuum step of a blank, which is the same stack with a layer of HfO₂, less this stack's.", "check_against_measurements": "This method missed its check: for six elements, differences between mean shifts were 0.32 V off, where 0.25 was allowed and predicting no change gives 0.44. That supports a large change's direction, and not its size. The other quantities are unchecked. No measured shift was compared for Ba.", "limits": "There is no silicon channel, gate metal or fixed charge, and the layer was put at the interface by hand. The potentials have no explicit long-range electrostatics. PET-MAD's energies favour large dipoles more than r²SCAN's do, so it probably exaggerates differences between layers. The slab's free faces can set its gap. The melt's height is fixed by an assumed volume for each oxide, which the added thickness mostly repeats.", "note": "This is one small glass. Its step scatters from glass to glass by 0.6 to 1.2 V, depending on the layer, so only the mean of many is a prediction. A state's shares are as the DFT code divides it among the atoms, and another division would give other shares.", "zero_of_the_shifts": "The blank only adds HfO₂ to HfO₂, which should shift nothing, yet its vacuum step lies 0.26 ± 0.05 V from that of the stack with no layer, for an unknown cause. So the zero of these shifts is unsure by about that much, and those from the blank were mostly more negative than the measured ones.", "threshold_shift_of_all_cells_V": {"mean": -0.51, "standard_error": 0.082, "cells": 127, "mean_from_the_stack_with_no_layer": -0.246}, "r2SCAN": {"vacuum_step_hafnia_less_silica_eV": -0.718, "slab_gap_eV": 3.408, "highest_filled_state_shares": {"Si": 0.0, "O": 0.94, "Hf": 0.05, "Ta": 0.0, "Ba": 0.0}, "lowest_empty_state_shares": {"Si": 0.06, "O": 0.37, "Hf": 0.0, "Ta": 0.57, "Ba": 0.0}, "threshold_shift_V": -0.81, "largest_force_left_eV_per_angstrom": 0.087, "dopants": {"Ba": {"effective_coordination_number": 6.14, "oxygen_bond_angstrom": 2.79, "share_of_its_oxygens_on_Si": 0.46, "share_of_its_oxygens_on_Hf": 0.54}, "Ta": {"effective_coordination_number": 4.7, "oxygen_bond_angstrom": 1.932, "share_of_its_oxygens_on_Si": 0.36, "share_of_its_oxygens_on_Hf": 0.43}}, "Si_O_Si_bridges": 39, "oxygens_on_one_Si": 17, "O_O_bonds": 0}, "structure_from_the_learned_potentials": {"cell_angstrom": [10.5, 10.5, 30.0], "elements": "Si O O O O O O O O O Si O Si O O Si Si Si O O O O Si O O O O O Si O O Si O O O Si Si O O O O O O O O Si O Si O O Si Si Si O Si Si Si Si O O Si O O Si O O O Si O O Si O O O Hf Hf Hf O O Hf Hf O O O O Hf O O O Hf O O Hf O O O Hf O O Hf Hf Hf O Hf O O O O Hf O Hf O O O Hf Hf O O O O Hf O Hf O Hf O O O O Hf O O O O O O O Hf O O O O Hf Hf O Ta Ta O O O Ta O Ta O O O Ta O O O Ba O O O O O Ba Ta O", "tags": "1011111110001011000010010010010011111100010010001011111110001100110001112112111111112222111212121212212112212222211121222121221212221121112112221111111111111111111111111", "positions_angstrom": [[6.599, 2.15, 12.786], [1.604, 3.578, 8.806], [9.036, 1.81, 9.58], [2.192, 7.168, 12.562], [8.7, 4.355, 10.1], [8.458, 9.763, 10.045], [0.546, 1.624, 13.8], [3.657, 3.126, 10.158], [5.556, 9.237, 10.875], [5.848, 6.997, 9.169], [1.526, 3.075, 7.273], [8.261, 9.441, 5.542], [8.659, 2.873, 10.72], [1.726, 1.472, 7.208], [0.662, 9.099, 10.564], [0.23, 0.133, 14.504], [8.939, 3.014, 6.188], [4.393, 4.19, 7.215], [9.164, 0.213, 7.665], [5.529, 4.785, 6.157], [1.316, 2.056, 16.816], [5.599, 0.946, 6.371], [9.341, 0.075, 6.048], [5.238, 9.08, 13.651], [7.541, 5.536, 7.726], [2.897, 3.779, 6.61], [7.592, 1.819, 14.046], [0.413, 10.182, 5.786], [8.28, 0.438, 8.986], [1.582, 10.169, 15.25], [4.138, 5.215, 8.448], [7.196, 8.347, 6.174], [10.309, 5.98, 11.605], [7.701, 9.346, 12.476], [2.182, 0.774, 9.762], [2.213, 2.42, 9.96], [1.892, 9.628, 9.596], [7.521, 5.566, 12.102], [1.435, 9.415, 8.026], [3.192, 10.084, 6.137], [8.231, 4.339, 5.485], [1.48, 2.592, 11.392], [5.116, 2.912, 7.911], [6.744, 0.899, 8.7], [8.429, 6.875, 9.951], [7.1, 5.345, 6.167], [7.702, 2.66, 7.212], [7.386, 6.855, 8.67], [3.203, 8.63, 9.875], [7.171, 6.848, 5.486], [1.468, 5.865, 11.915], [3.808, 4.767, 10.023], [6.1, 9.701, 12.368], [7.264, 2.389, 11.336], [4.798, 8.784, 9.521], [8.778, 5.691, 11.012], [0.279, 2.036, 12.271], [1.708, 10.411, 6.769], [7.702, 8.119, 7.704], [9.097, 1.572, 5.396], [4.12, 5.095, 17.218], [5.145, 6.026, 13.42], [4.488, 10.1, 8.366], [6.295, 1.896, 7.509], [2.84, 10.383, 12.905], [3.23, 5.143, 15.799], [5.653, 8.899, 6.192], [4.717, 10.113, 6.757], [10.487, 3.394, 6.699], [2.416, 5.423, 10.636], [5.946, 5.072, 12.361], [5.078, 5.101, 10.988], [4.714, 5.966, 24.603], [1.086, 0.887, 19.0], [7.718, 4.413, 20.481], [6.152, 9.469, 23.077], [2.424, 0.818, 20.503], [3.854, 3.807, 18.195], [1.366, 9.454, 17.572], [10.409, 9.478, 19.319], [2.766, 7.391, 20.616], [6.946, 10.286, 16.243], [6.471, 8.13, 18.779], [6.378, 2.408, 20.935], [2.272, 5.968, 24.552], [0.902, 2.468, 23.071], [9.964, 9.468, 24.603], [5.038, 0.719, 22.785], [3.675, 5.702, 20.58], [5.122, 2.466, 19.214], [9.286, 7.815, 18.866], [10.286, 7.718, 22.789], [7.746, 7.735, 20.439], [5.039, 7.717, 22.79], [6.524, 6.036, 20.956], [10.288, 4.219, 22.787], [2.195, 7.585, 17.146], [2.272, 2.469, 24.545], [8.881, 2.588, 20.285], [8.818, 4.217, 24.18], [6.155, 2.468, 23.082], [10.152, 2.393, 18.748], [9.964, 5.968, 24.603], [10.409, 6.047, 19.111], [6.396, 9.508, 20.919], [5.038, 4.217, 22.789], [2.314, 0.716, 22.59], [9.01, 6.02, 20.651], [0.903, 5.969, 23.077], [2.272, 9.472, 24.55], [3.566, 4.216, 24.178], [7.523, 2.471, 24.559], [7.566, 4.214, 22.596], [0.683, 6.348, 17.059], [2.383, 4.169, 20.44], [3.253, 6.178, 14.012], [7.566, 0.723, 22.596], [1.195, 2.418, 20.984], [7.565, 7.718, 22.595], [4.713, 9.467, 24.601], [3.566, 0.716, 24.175], [8.794, 4.754, 18.515], [6.152, 5.967, 23.079], [6.539, 2.624, 16.516], [3.567, 7.716, 24.179], [7.522, 9.471, 24.55], [8.933, 9.468, 20.786], [2.316, 4.22, 22.591], [1.192, 9.605, 20.926], [8.817, 7.717, 24.179], [9.966, 2.467, 24.6], [10.286, 0.717, 22.785], [0.88, 4.124, 18.978], [3.783, 9.186, 20.265], [4.713, 2.465, 24.604], [6.213, 0.688, 18.962], [1.423, 7.611, 19.152], [7.755, 0.686, 20.45], [7.523, 5.969, 24.552], [9.113, 0.511, 18.818], [1.144, 5.898, 20.927], [2.315, 7.718, 22.595], [0.903, 9.468, 23.075], [8.818, 0.718, 24.18], [6.477, 3.944, 18.929], [9.566, 9.489, 11.611], [7.826, 1.29, 15.873], [3.044, 7.89, 15.135], [5.872, 3.58, 13.056], [9.55, 0.422, 15.549], [3.493, 9.764, 14.385], [1.764, 4.896, 13.25], [2.332, 0.582, 17.1], [3.579, 6.435, 17.977], [5.71, 5.296, 16.829], [3.634, 0.877, 18.631], [7.436, 4.231, 17.127], [5.747, 0.796, 12.563], [9.594, 3.11, 12.076], [10.284, 9.494, 13.421], [6.654, 7.695, 15.981], [8.959, 2.655, 17.042], [8.215, 5.262, 15.848], [3.691, 2.531, 20.607], [4.181, 8.995, 17.501], [10.054, 0.737, 11.605], [0.378, 4.215, 15.541], [5.179, 9.49, 18.978], [3.76, 0.603, 15.749]]}, "structure_after_r2SCAN": {"cell_angstrom": [10.5, 10.5, 30.0], "elements": "Si O O O O O O O O O Si O Si O O Si Si Si O O O O Si O O O O O Si O O Si O O O Si Si O O O O O O O O Si O Si O O Si Si Si O Si Si Si Si O O Si O O Si O O O Si O O Si O O O Hf Hf Hf O O Hf Hf O O O O Hf O O O Hf O O Hf O O O Hf O O Hf Hf Hf O Hf O O O O Hf O Hf O O O Hf Hf O O O O Hf O Hf O Hf O O O O Hf O O O O O O O Hf O O O O Hf Hf O Ta Ta O O O Ta O Ta O O O Ta O O O Ba O O O O O Ba Ta O", "tags": "1011111110001011000010010010010011111100010010001011111110001100110001112112111111112222111212121212212112212222211121222121221212221121112112221111111111111111111111111", "positions_angstrom": [[6.685, 2.127, 12.708], [1.604, 3.578, 8.806], [9.055, 1.808, 9.527], [2.225, 7.19, 12.392], [8.757, 4.365, 9.989], [8.453, 9.744, 10.01], [0.506, 1.598, 13.68], [3.686, 3.081, 10.12], [5.642, 9.229, 10.77], [5.848, 6.997, 9.169], [1.526, 3.075, 7.273], [8.261, 9.441, 5.542], [8.663, 2.896, 10.626], [1.726, 1.472, 7.208], [0.713, 9.031, 10.509], [0.256, 0.1, 14.36], [8.939, 3.014, 6.188], [4.393, 4.19, 7.215], [9.164, 0.213, 7.665], [5.529, 4.785, 6.157], [1.447, 2.093, 16.448], [5.599, 0.946, 6.371], [9.341, 0.075, 6.048], [5.321, 8.994, 13.48], [7.541, 5.536, 7.726], [2.897, 3.779, 6.61], [7.762, 1.784, 13.89], [0.413, 10.182, 5.786], [8.28, 0.438, 8.986], [1.707, 10.188, 14.908], [4.138, 5.215, 8.448], [7.196, 8.347, 6.174], [10.346, 5.973, 11.53], [7.769, 9.233, 12.418], [2.21, 0.747, 9.736], [2.237, 2.392, 9.928], [1.95, 9.601, 9.577], [7.583, 5.496, 12.036], [1.435, 9.415, 8.026], [3.192, 10.084, 6.137], [8.231, 4.339, 5.485], [1.492, 2.581, 11.345], [5.116, 2.912, 7.911], [6.744, 0.899, 8.7], [8.443, 6.88, 9.93], [7.1, 5.345, 6.167], [7.702, 2.66, 7.212], [7.386, 6.855, 8.67], [3.243, 8.574, 9.826], [7.171, 6.848, 5.486], [1.508, 5.862, 11.812], [3.845, 4.719, 10.003], [6.198, 9.652, 12.253], [7.254, 2.446, 11.225], [4.834, 8.737, 9.474], [8.822, 5.667, 10.946], [0.262, 2.001, 12.157], [1.708, 10.411, 6.769], [7.702, 8.119, 7.704], [9.097, 1.572, 5.396], [4.196, 5.297, 17.093], [5.246, 6.02, 13.339], [4.488, 10.1, 8.366], [6.295, 1.896, 7.509], [3.01, 10.392, 12.54], [3.25, 5.423, 15.718], [5.653, 8.899, 6.192], [4.717, 10.113, 6.757], [10.487, 3.394, 6.699], [2.452, 5.385, 10.559], [6.013, 5.01, 12.317], [5.133, 5.024, 10.95], [4.812, 5.974, 24.121], [1.21, 0.837, 18.562], [7.843, 4.482, 20.037], [6.251, 9.477, 22.594], [2.554, 0.792, 20.053], [3.867, 3.988, 18.028], [1.415, 9.466, 17.136], [10.496, 9.475, 18.888], [2.915, 7.358, 20.124], [6.978, 10.255, 15.995], [6.508, 8.134, 18.279], [6.463, 2.37, 20.482], [2.37, 5.976, 24.07], [1.0, 2.476, 22.589], [10.062, 9.476, 24.121], [5.136, 0.727, 22.303], [3.807, 5.678, 20.318], [5.225, 2.482, 18.836], [9.322, 7.85, 18.41], [10.385, 7.726, 22.306], [7.818, 7.766, 19.955], [5.137, 7.725, 22.308], [6.623, 6.073, 20.46], [10.386, 4.227, 22.305], [2.264, 7.641, 16.778], [2.37, 2.476, 24.062], [8.964, 2.641, 19.854], [8.916, 4.224, 23.698], [6.253, 2.476, 22.599], [10.346, 2.384, 18.447], [10.062, 5.975, 24.121], [10.491, 6.109, 18.691], [6.487, 9.512, 20.423], [5.136, 4.224, 22.307], [2.412, 0.723, 22.107], [9.138, 6.067, 20.254], [1.001, 5.977, 22.595], [2.37, 9.479, 24.068], [3.664, 4.223, 23.695], [7.621, 2.478, 24.077], [7.664, 4.221, 22.114], [0.719, 6.452, 16.649], [2.526, 4.18, 19.951], [3.326, 6.239, 13.833], [7.664, 0.731, 22.114], [1.252, 2.435, 20.437], [7.663, 7.725, 22.113], [4.811, 9.475, 24.118], [3.664, 0.724, 23.693], [8.766, 4.965, 18.069], [6.25, 5.974, 22.597], [6.584, 2.594, 16.262], [3.665, 7.724, 23.696], [7.621, 9.479, 24.068], [9.022, 9.485, 20.341], [2.414, 4.227, 22.108], [1.279, 9.642, 20.48], [8.915, 7.725, 23.697], [10.064, 2.474, 24.118], [10.385, 0.725, 22.303], [0.915, 4.186, 18.472], [3.869, 9.226, 19.77], [4.811, 2.473, 24.121], [6.306, 0.707, 18.516], [1.432, 7.691, 18.768], [7.848, 0.701, 19.99], [7.621, 5.977, 24.07], [9.197, 0.55, 18.379], [1.286, 5.895, 20.423], [2.413, 7.725, 22.112], [1.001, 9.476, 22.593], [8.916, 0.725, 23.697], [6.546, 3.962, 18.552], [9.619, 9.427, 11.519], [7.911, 1.251, 15.734], [3.081, 7.977, 14.812], [5.938, 3.534, 13.04], [9.638, 0.328, 15.471], [3.59, 9.834, 14.073], [1.84, 4.92, 13.143], [2.435, 0.602, 16.71], [3.636, 6.624, 17.906], [5.75, 5.409, 16.596], [3.749, 0.95, 18.2], [7.478, 4.266, 16.76], [5.871, 0.749, 12.48], [9.596, 3.091, 11.973], [10.304, 9.426, 13.319], [6.924, 7.678, 15.492], [9.032, 2.745, 16.761], [8.182, 5.232, 15.381], [3.784, 2.512, 20.226], [4.176, 9.114, 17.019], [10.083, 0.684, 11.49], [0.402, 4.251, 15.312], [5.27, 9.521, 18.474], [3.848, 0.754, 15.33]]}, "run_times": ["melt and quench of 2 cells with the learned potential PET-MAD, 64 runs (169 atoms): 2,035 to 5,130 s each on 4 vCPUs (AMD EPYC, Intel Xeon).", "r²SCAN relaxation, 128 runs (169 atoms): 124 to 1,449 s each on 16 vCPUs (AMD EPYC, Intel Xeon).", "HSE06 single point, 4 runs (169 atoms): 440 to 736 s each on 16 vCPUs (AMD EPYC, Intel Xeon)."]}